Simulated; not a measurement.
{"formula": "C18H6S3", "space_group": "P2_1", "property": "effective masses", "method": {"name": "r²SCAN+rVV10 without spin–orbit coupling or phonons, as the bare bands' conductivity masses, averaged over each edge's carriers at 300 K", "program": "The DFT code and BoltzTraP2 26.3.1"}, "notes": ["A carrier's mass is the harmonic mean over directions.", "The distance to the next band is the least at one k-point, among the states within 0.1 eV of the edge.", "A density-of-states mass gives the effective density of states at 300 K, and can lie under the conductivity mass where a band isn't parabolic.", "The remaining notes are on the crystal's structure and ground state.", "In a crystal of molecules, the gap in r²SCAN+rVV10 was typically 35 to 45% narrower than by G₀W₀ in our tests."], "structure": {"cell": {"a": 9.659, "b": 7.177, "c": 9.811, "beta": 119.04}, "sites": [["C", "2a", 0.0104, 0, 0.2918], ["C", "2a", 0.0125, 0.6269, 0.0957], ["C", "2a", 0.0314, 0.5274, 0.2255], ["C", "2a", 0.0671, 0.9567, 0.5951], ["C", "2a", 0.0871, 0.456, 0.5286], ["C", "2a", 0.0951, 0.9944, 0.7475], ["C", "2a", 0.1194, 0.4872, 0.6811], ["C", "2a", 0.1416, 0.1839, 0.0125], ["C", "2a", 0.1663, -0.0002, 0.4167], ["C", "2a", 0.1879, 0.5239, 0.3506], ["C", "2a", 0.1961, 0.9879, 0.5717], ["C", "2a", 0.2151, 0.491, 0.5015], ["C", "2a", 0.2465, 0.0604, 0.8483], ["C", "2a", 0.2691, 0.1524, 0.9839], ["C", "2a", 0.2975, 0.6181, 0.3226], ["C", "2a", 0.3524, 0.5523, 0.6317], ["C", "2a", 0.4426, 0.6663, 0.4526], ["C", "2a", 0.4693, 0.6343, 0.605], ["H", "2a", 0.0067, 0.5209, 0.8246], ["H", "2a", 0.1627, 0.2666, 0.1133], ["H", "2a", 0.2616, 0.0199, 0.3901], ["H", "2a", 0.382, 0.2163, 0.0617], ["H", "2a", 0.4214, 0.1867, 0.2997], ["H", "2a", 0.4684, 0.2429, 0.5613], ["S", "2a", 0.2024, 0.6976, 0.1262], ["S", "2a", 0.322, 0.5478, 0.7964], ["S", "2a", 0.3624, 0.0509, 0.7528]], "relaxed_in": "r²SCAN+rVV10", "starting_structure": "a measured one from the Crystallography Open Database"}, "values": {"electron_mass_mₑ": 10, "electron_masses_by_direction_mₑ": {"at 15° from the normal to the bc plane": 7.2, "along b": 9.9, "at 15° from c": 19}, "electron_density_of_states_mass_mₑ": 7.0, "effective_density_of_conduction_states_at_300_K_per_cm3": 4.7e+20, "conduction_bottom_at": "Γ", "distance_to_the_next_conduction_band_eV": 0.0, "hole_mass_mₑ": 3.4, "hole_masses_by_direction_mₑ": {"along b": 2.1, "at 12° from the normal to the ab plane": 3.4, "at 12° from a": 9.6}, "hole_density_of_states_mass_mₑ": 3.2, "effective_density_of_valence_states_at_300_K_per_cm3": 1.4e+20, "valence_top_at": "Γ", "distance_to_the_next_valence_band_eV": 0.03}, "ground_state": {"method": "r²SCAN+rVV10", "program": "dft", "energy_above_hull_meV_per_atom": 205, "magnetic_order": "none"}, "notes_on_the_results": {"on_the_method": {"known_error": "We have no test on crystals of molecules or on bands as narrow as its electrons' and holes', whose masses depend strongly on the functional, and whose real carriers often hop as small polarons."}}, "run_times": {"this_property": ["r²SCAN+rVV10 single point with band energies, 5 runs (54 atoms, 16 k-points): from 19 s (bands at 32 k-points) to 1.7 min (bands at 320 k-points) on 16 vCPUs, summing to 4.8 min.", "BoltzTraP2, band interpolation and Boltzmann transport (54 atoms, 9 bands, 234 irreducible k-points): 3 s on 4 vCPUs (Intel Xeon).", "Together these used 78 vCPU-minutes."]}}